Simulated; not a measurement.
{"formula": "Mn2GaCrO6", "space_group": "P1", "property": "Bader charges", "method": {"name": "r²SCAN+U (U = 1.7 eV on Mn and 1 eV on Cr), with Bader's analysis of the density", "program": "our DFT code", "known_error": "In our tests on over 100 crystals, our DFT code's and VASP's mean charges of an element differed by 0.01 e in the median, and by about 0.3 e at most, in perchlorates, where our DFT code's match a calculation with all the electrons."}, "notes": ["A Bader charge is not an oxidation state: in a salt it's usually smaller, and in an alloy it also counts how the atoms share the space.", "Our own script averages the atoms' charges, and gives any maximum of the density on a bond between two like atoms of a non-metal or metalloid to those atoms.", "The remaining notes are on the crystal's structure and ground state.", "In our tests on oxides, the gap in r²SCAN with a U missed measured ones by 0.5 eV on average, and was about as often too wide as too narrow.", "r²SCAN+U can choose the wrong magnetic order, or give one to a crystal that really has none."], "caution": "The crystal's structure or ground state is in some doubt; see the notes after the results.", "structure": {"cell": {"a": 4.979, "b": 5.032, "c": 5.335, "alpha": 64.53, "beta": 62.24, "gamma": 61.12}, "sites": [["Mn", "1a", 0, 0, 0], ["Mn", "1a", 0.4931, 0.5001, 0.5108], ["Ga", "1a", 0.1933, 0.2104, 0.3911], ["Cr", "1a", 0.693, 0.7009, 0.9131], ["O", "1a", 0.097, 0.4226, 0.6952], ["O", "1a", 0.28, 0.9275, 0.1903], ["O", "1a", 0.4078, 0.8046, 0.6984], ["O", "1a", 0.5839, 0.308, 0.2033], ["O", "1a", 0.8065, 0.0842, 0.7201], ["O", "1a", 0.8879, 0.5874, 0.2214]], "relaxed_in": "r²SCAN+U (U = 1.7 eV on Mn and 1 eV on Cr)", "starting_structure": "a calculated one from the Alexandria database"}, "values": {"mean_charges_e": {"Mn": 1.83, "Ga": 1.99, "Cr": 1.88, "O": -1.26}, "mean_basin_volumes_Å3": {"Mn": 7.9, "Ga": 7.2, "Cr": 7.7, "O": 11.5}}, "ground_state": {"method": "r²SCAN+U", "program": "our DFT code", "energy_above_hull_meV_per_atom": 60, "magnetic_order": "antiferromagnetic"}, "notes_on_the_results": {"notes": ["The remaining notes are on the crystal's structure and ground state.", "In rougher runs, whose k-points may differ, another magnetic order lies only 2.8 meV per Mn or Cr atom above the one that is given, and has a gap in r²SCAN+U that is about 0.7 eV narrower."]}, "run_times": {"this_property": ["Our DFT code, r²SCAN+U single point with Bader charges (20 atoms, 192 k-points, spin-polarised): 99 s on 16 vCPUs (AMD EPYC)."]}}